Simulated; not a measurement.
{"formula": "Ho2CoIn8", "space_group": "P4/mmm", "property": "surface energy and work function", "of": {"face": "(1 0 0)", "terminations": ["Ho2CoIn3, with 5 In at 2.27 Å beneath it as cut", "5 In, with Ho2CoIn3 at 2.28 Å beneath it as cut"]}, "method": {"name": "r²SCAN on a slab", "program": "our DFT code"}, "notes": ["The cut breaks 18.3 In–In (3.20 to 3.26 Å), 14.6 Ho–In (3.21 to 3.25 Å) and 3.7 Co–In (2.69 Å) bonds per nm², for the two new faces together.", "The slab's two sides differ, so its energy and stress are their means, and any pair of numbers is in the order of the terminations.", "The slab is bare and stoichiometric. A learned potential (PET-OMat) chose its cut and starting positions, from which r²SCAN relaxed it, with its middle held.", "The remaining notes are on the crystal's structure and ground state.", "Ho is calculated as trivalent, with its 4f electrons held in the core, so their moment and levels are left out. Its PAW file is pslibrary's, regenerated with an added f projector that was set by agreement with VASP."], "caution": "Some of these results are doubtful; see the notes after them.", "structure": {"cell": {"a": 4.549, "c": 12.038}, "sites": [["Ho", "2g", 0, 0, 0.307], ["Co", "1a", 0, 0, 0], ["In", "2e", 0, 0.5, 0.5], ["In", "2h", 0.5, 0.5, 0.3065], ["In", "4i", 0, 0.5, 0.1192]], "relaxed_in": "r²SCAN", "starting_structure": "a calculated one from the Materials Project", "slab": {"atoms": 66, "thickness_A": 13.6, "surface_cell": {"a": 9.1, "b": 12.87, "gamma": 110.7}}}, "values": {"mean_surface_energy_J_per_m2": null, "work_function_eV": null}, "ground_state": {"method": "r²SCAN", "program": "our DFT code", "energy_above_hull_meV_per_atom": 0, "magnetic_order_without_4f_moments": "antiferromagnetic", "kind_of_order_is_decided_in_this_method": false}, "notes_on_the_results": {"notes": ["The slab, or the cell that it's set against, may not have kept the crystal's state of spins and orbitals. So its figures are unreliable, and none is given as a value.", "The remaining notes are on the crystal's structure and ground state.", "The magnetic order is undecided, since the lowest states are too close to rank with confidence. Only some starts reach its moments, and DFT often gives such a metal moments that the real one lacks, so this one's may not be real. In the real crystal, ordered 4f spins can induce such weak moments, and set their order."], "on_the_method": {"known_error": "None applies, since it gives no value."}}, "run_times": {"this_property": ["The learned potential PET-OMat, first guess at the structure, which DFT may not use (22 atoms): 9 s on 4 vCPUs (AMD EPYC).", "The learned potential PET-OMat, screening and relaxations of candidate slabs, 4 runs (at most 96 atoms): from 31 s (1 face) to 3.1 min (9 faces) on 16 vCPUs (AMD EPYC), summing to 5.5 min.", "Our DFT code, r²SCAN relaxation in a fixed cell, 6 runs (spin-polarised, cell with vacuum): from 70 s (22 atoms, 32 k-points, 4 steps) to 25 min (88 atoms, 12 k-points, 6 steps) on 16 vCPUs, summing to 42 min.", "Our DFT code, r²SCAN single point, 14 runs: from 47 s (22 atoms, 432 k-points) to 30 min (88 atoms, 30 k-points, spin-polarised, cell with vacuum) on 16 vCPUs (Intel Xeon), summing to 82 min.", "Together these used 35 vCPU-hours.", "These runs were for 5 cuts of its faces together."]}}